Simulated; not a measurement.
{"molecule": "IrI2", "what": "The cross section and rate for the ionisation of iridium diiodide by electrons, with its polarisability, in the gas", "formula": "I2Ir", "about": "Each species is calculated as one molecule in vacuum, in its lowest form found. Molecules are chosen to fill series, and some have never been made.", "series": ["The ions of MI2, in the gas", "The ions of IrX2, in the gas", "The ions of IrOₙI2, in the gas", "The ions of IrIₙ, in the gas"], "method": {"structure": "The lowest form found of the neutral, a quartet, from starts that the learned potential OrbMol-v2 proposed. It was relaxed in ωB97X-D3(BJ), in PySCF.", "cross_section": "The binary-encounter-Bethe (BEB) model of Kim and Rudd (Phys. Rev. A 50, 3954), a formula with no fitted constant, on the binding and kinetic energies of Hartree–Fock orbitals from PySCF 2.15.1. Those are in def2-TZVP. The level with the largest share (89%) of the orbital that ωB97X-D3(BJ)'s ion lacks is moved to ωB97M-V's vertical ionisation energy, as is any that lies above that, and the others keep Hartree–Fock's energies, which are often too deep. The rates depend strongly on those levels, so they're rougher than the peak. It's the total over all the ions that a collision gives, but leaves out excitation followed by autoionisation. Orbitals of like energies are listed together. Atoms beyond Ne have that basis uncontracted, and SBKJC core potentials, after Huo and Kim (Chem. Phys. Lett. 319, 576). Ionisation from those cores is left out.", "on_G₀W₀'s_levels": "The same sum, on ωB97X-D3(BJ)'s orbitals in that basis, with their binding energies from PySCF's G₀W₀ (density-fitted, by analytic continuation), and with no level moved. Each estimates a band of the photoelectron spectrum, without spin–orbit coupling, though beyond about 20 eV a real band often breaks up into satellites. Levels that DFT puts deeper than 40 eV only keep DFT's energies, and are marked so. A level's make-up is Löwdin's, in the free atoms' orbitals. Each spin has levels of its own, which only roughly stand for the ion's multiplets.", "dipole_and_polarisability": "ωB97M-V without its VV10 term, in PySCF, with all electrons in x2c-TZVPPall and diffuse functions. The polarisability is the electronic part alone, from the dipole in small static fields."}, "checks_against_measurements": ["On 1 measured peak cross section of a transition metal's compound, BEB on Hartree–Fock's levels is off by 0.30 Å² (2.0%), but that is too few to judge. BEB on G₀W₀'s levels is off by 9.7%.", "The rates, and the cross sections away from the peak, aren't checked.", "On 23 measured first photoelectron bands of transition metals' compounds (mostly closed shells), G₀W₀ is off by a mean of 0.25 eV (2.6%) and at most 0.7 eV, which passes the limit of 5% that was set beforehand. Their deeper levels aren't checked.", "On 16 measured polarisabilities (of hydrides, halides, three metallocenes and OsO4), ωB97M-V is off by a mean of 0.31 Å³ (3.6%), which passes the limit of 6% that was set beforehand, as do its trends. It had no case like this one, so this counts as unchecked."], "vertical_ionisation_energy_eV": {"ωB97M-V": 9.23, "PBE0-D3(BJ)": 8.85, "r²SCAN-D4": 8.79, "B2GP-PLYP-D3(BJ)": 8.83, "CCSD(T)": 9.03}, "Hartree–Fock_orbitals_[binding_eV,kinetic_eV,electrons]": [[10.1, 19.7, 2], [10.4, 12.5, 2], [10.8, 31.3, 1, "moved to the ionisation energy"], [11.0, 12.8, 2], [11.0, 15.5, 2], [11.3, 16.6, 2], [12.0, 27.2, 1], [13.0, 59.6, 1], [14.9, 33.0, 1], [14.9, 61.7, 1], [15.8, 62.5, 1], [16.2, 41.0, 1], [16.7, 56.1, 2], [24.3, 11.2, 2], [25.1, 12.2, 2], [66.4, 61.1, 3], [72.1, 60.1, 3], [114.8, 46.3, 1], [118.9, 45.4, 1]], "BEB_cross_section_Å²": {"10 eV": 0.0623, "12 eV": 1.25, "15 eV": 3.97, "20 eV": 7.77, "30 eV": 12.1, "50 eV": 14.8, "70 eV": 14.8, "100 eV": 13.8, "200 eV": 10.4, "500 eV": 5.88, "1000 eV": 3.52}, "its_peak": {"eV": 59, "Å²": 14.9}, "BEB_rate_coefficient_for_Maxwellian_electrons_m³_per_s": {"kT = 2 eV": {"value": 6.3e-16, "with_the_methods'_highest_and_lowest_ionisation_energies": [6.3e-16, 6.7e-16]}, "kT = 3 eV": {"value": 4.8e-15, "with_the_methods'_highest_and_lowest_ionisation_energies": [4.8e-15, 5e-15]}, "kT = 5 eV": {"value": 2.8e-14, "with_the_methods'_highest_and_lowest_ionisation_energies": [2.8e-14, 2.9e-14]}, "kT = 10 eV": {"value": 1.3e-13, "with_the_methods'_highest_and_lowest_ionisation_energies": [1.3e-13, 1.3e-13]}}, "on_G₀W₀'s_levels": {"G₀W₀_levels_[binding_eV,kinetic_eV,electrons,make-up]": [[9.3, 27.1, 2, "81% I 5p"], [9.3, 35.6, 1, "47% Ir 5d, 38% Ir 6s"], [9.9, 12.8, 2, "98% I 5p"], [9.9, 58.1, 1, "100% Ir 5d"], [10.4, 34.5, 1, "41% Ir 5d, 40% Ir 6s"], [10.6, 13.1, 2, "99% I 5p"], [10.8, 16.7, 2, "97% I 5p"], [10.8, 21.7, 2, "68% I 5p, 31% Ir 5d"], [11.1, 59.5, 1, "100% Ir 5d"], [11.8, 60.4, 1, "100% Ir 5d"], [12.8, 46.3, 2, "80% Ir 5d"], [13.2, 27.5, 1, "53% I 5p, 33% Ir 5d"], [13.8, 31.4, 1, "46% I 5p, 41% Ir 5d"], [20.9, 11.5, 1, "99% I 5s"], [21.4, 11.6, 2, "91% I 5s"], [21.8, 11.9, 1, "83% I 5s"], [60.2, 61.1, 3, "100% Ir 5p", "DFT's"], [62.4, 60.7, 3, "100% Ir 5p", "DFT's"], [104.6, 46.9, 2, "99% Ir 5s", "DFT's"]], "BEB_cross_section_Å²": {"10 eV": 0.184, "12 eV": 1.92, "15 eV": 5.23, "20 eV": 9.53, "30 eV": 14.4, "50 eV": 17.2, "70 eV": 17.1, "100 eV": 15.9, "200 eV": 11.9, "500 eV": 6.71, "1000 eV": 4.0}, "its_peak": {"eV": 57, "Å²": 17.3}, "BEB_rate_coefficient_for_Maxwellian_electrons_m³_per_s": {"kT = 2 eV": 8.9e-16, "kT = 3 eV": 6.4e-15, "kT = 5 eV": 3.6e-14, "kT = 10 eV": 1.5e-13}, "agreement": "Its first level, at 9.32 eV, is within 1% of ωB97M-V's vertical ionisation energy without its spin–orbit shift. Its peak is 16% above that on Hartree–Fock's levels, and its rate at kT = 3 eV is 33% above theirs."}, "in_ωB97M-V": {"dipole_moment_D": 0.0, "mean_polarisability_Å³": 18.3}, "atoms_in_ωB97X-D3(BJ)_Å": "Ir 0.000 0.000 0.000; I 2.317 -0.203 0.846; I -2.317 0.203 -0.846", "run_times": ["ωB97X-D3(BJ) relaxations of a neutral species, with its vibrations, and its single points in four functionals and with spin–orbit coupling, and its ions at that structure, its Hartree–Fock orbitals and its dipole in small fields, in PySCF (3 atoms): 847 s on 8 vCPUs (AMD EPYC).", "ωB97X-D3(BJ) single points of a neutral and its cation, with the neutral's Hartree–Fock orbitals and G0W0 levels, in PySCF (3 atoms): 51 s on 4 vCPUs (AMD EPYC)."]}